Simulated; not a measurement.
{"formula": "SrYGa", "space_group": "Pnma", "property": "spin–orbit splittings at the band edges", "method": {"name": "r²SCAN with spin–orbit coupling", "program": "dft", "known_error": "In our tests on 11 semiconductors with no atom heavier than tellurium, r²SCAN's split-off energies were typically 5% under the measured ones (in Carrier and Wei, arXiv:cond-mat/0403409), while its gaps are usually too narrow, and its spin splittings have had only one test against measurement (Sakano et al., arXiv:1205.3005)."}, "notes": ["The bands, and so the gap, were made self-consistent with spin–orbit coupling, with no atom moved.", "The crystal has an inversion, which with time reversal keeps every level twofold, so no band's spins are split.", "Coordinates of k are in the reciprocal axes of the conventional cell.", "The remaining notes are on the crystal's structure and ground state.", "In an intermetallic compound, boride, carbide or silicide of a transition metal, the gap in r²SCAN can be too wide as well as too narrow."], "structure": {"cell": {"a": 8.365, "b": 5.102, "c": 8.621}, "sites": [["Sr", "4c", 0.0231, 0.25, 0.1761], ["Y", "4c", 0.1483, 0.25, 0.5859], ["Ga", "4c", 0.294, 0.25, 0.9035]], "relaxed_in": "r²SCAN", "starting_structure": "a calculated one from the Alexandria database"}, "values": {"r²SCAN_gap_without_the_coupling_eV": 0.14, "r²SCAN_gap_with_the_coupling_eV": 0.14, "valence_top_at": "Γ", "conduction_bottom_at": "near k = (0.1, 0, 0)", "valence_spin_splitting_meV": 0, "valence_spin_splitting_coefficient_α_eV_Å": 0, "conduction_spin_splitting_meV": 0, "conduction_spin_splitting_coefficient_α_eV_Å": 0}, "ground_state": {"method": "r²SCAN", "program": "dft", "energy_above_hull_meV_per_atom": 72, "magnetic_order": "none"}, "notes_on_the_results": {"notes": ["Without the coupling, neither edge is a threefold level that lies clear of the other bands, so no split-off energy is given."]}, "run_times": {"this_property": ["r²SCAN+SOC single point with band energies (12 atoms, 54 k-points, with a search for the band edges over many further k-points): 35 s on 16 vCPUs (Intel Xeon)."]}}